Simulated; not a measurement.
{"formula": "ZnSiP2", "space_group": "I-42d", "property": "core-level binding energy in X-ray photoemission", "of": {"line": "P 2p3/2"}, "method": {"name": "HSE06 without the valence electrons' spin–orbit coupling, with a core electron taken out of one atom in a supercell of 64 atoms, and the valence electrons relaxed (ΔSCF)", "program": "dft", "known_error": "In our tests without moments, this calculation in HSE06 missed 25 measured lines of B to Ti by 0.45 eV on average, mostly on the low side."}, "notes": ["The hole leaves the supercell charged. The DFT code adds 0.20 eV for its periodic images, with the electrons' permittivity of 9.5 to 9.6 that it gives in r²SCAN.", "Counted from the valence band's top, an energy tells as much of that top as of the atom's charge, and a spectrum that is counted from the Fermi level would lie higher.", "The energies are the calculation's own, with no measured line to set their scale. In the supercell, the DFT code's search for a lower state of the electrons was off. Satellites, vibrations and surfaces are left out.", "The remaining notes are on the crystal's structure and ground state.", "The gap in r²SCAN is typically 20 to 30% too narrow, by our tests."], "structure": {"cell": {"a": 5.378, "c": 10.466}, "sites": [["Zn", "4a", 0, 0, 0], ["Si", "4b", 0, 0, 0.5], ["P", "8d", 0.2668, 0.25, 0.125]], "relaxed_in": "r²SCAN", "starting_structure": "a calculated one from the Open Quantum Materials Database"}, "values": {"binding_energy_from_the_valence_band_top_eV": 128.05, "counted_from": "the valence band's top"}, "ground_state": {"method": "r²SCAN", "program": "dft", "energy_above_hull_meV_per_atom": 0, "magnetic_order": "none"}, "notes_on_the_results": {"notes": ["The same calculation in plain r²SCAN gives 130.19 eV. Part of that difference is the core's own, and alike in all of the element's crystals."]}, "run_times": {"this_property": ["HSE06 single point (8 atoms, 72 k-points): 10 s on 16 vCPUs (AMD EPYC).", "r²SCAN DFPT permittivity and Born charges with their ground state (8 atoms, 147 k-points, 147-point k-mesh for the density and further k-points of its own for the field's response): 14 s on 16 vCPUs (AMD EPYC).", "pydefect, image-charge correction: 1 s on 4 vCPUs (AMD EPYC).", "HSE06 ΔSCF core-level binding energy from a ground state and a spin-polarised core-hole run (64 atoms, 9 k-points): 32 min on 32 vCPUs (AMD EPYC).", "r²SCAN single point (8 atoms, 72 k-points): 4 s on 4 vCPUs (AMD EPYC).", "r²SCAN ΔSCF core-level binding energy from a ground state and a spin-polarised core-hole run (64 atoms, 9 k-points): 93 s on 16 vCPUs (Intel Xeon).", "Together these used 18 vCPU-hours."]}}